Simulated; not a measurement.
{"formula": "BiInO3", "space_group": "Pna2_1", "property": "point defect", "of": {"defect": "Cl on O's site", "site": ["O", "4a", 0.1671, 0.163, 0.2254]}, "method": {"name": "r²SCAN supercell at one k-point, searched from several starting structures in PBEsol, corrected for its size, and set against HSE06's band edges", "program": "VASP 6.6.1, with our DFT code for the band edges and the permittivity, and pydefect 0.10.1 for the correction", "known_error": "Twenty donors' levels were 0.15 eV from measured ones on average, but the seven deeper than 0.1 eV were 0.4 off and the worst 1.4; formation energies were 0.5 eV off for Schottky and Frenkel pairs, nearly all in halides, and a like calculation of neutral oxygen vacancies was 0.8 eV off."}, "notes": ["Cl₂ and O₂ are taken as no richer than at 1000 K and 1 bar, and all else is at 0 K.", "Only the nearest neighbours are listed, so longer bonds may be left out. In such a compound of Bi, HSE06's gap may be too wide as well as too narrow, and the levels' depths err with it. The edges' error also passes into the formation energies of charged states, and of those with a shallow or localised carrier.", "The remaining notes are on the crystal's structure and ground state.", "With spin–orbit coupling a gap in r²SCAN is usually too narrow, so it needn't be nearer the real one than the gap without."], "caution": "Some of these results are doubtful; see the notes after them.", "values": {"host_band_gap_eV": 4.18, "stable_charges": [1, 0, -1], "transition_levels": [{"charges": "+1/0", "above_valence_band_eV": 3.23, "below_conduction_band_eV": 0.94, "kind": "electron localised at the defect"}, {"charges": "0/-1", "above_valence_band_eV": null, "below_conduction_band_eV": null}], "formation_energy_with_fermi_level_at_valence_band_top_eV": {"+1": 0.08, "0": 3.31, "-1": 7.15}, "formation_energy_with_fermi_level_in_mid_gap_eV": 2.17, "growth_for_these_energies": {"favours_the_defect": "most", "chemical_potentials_from_elements_at_0_K_eV": {"Cl": -2.27, "O": -2.14}, "in_equilibrium_with": ["the phases into which the crystal would decompose, in its place", "elemental Bi", "solid In₂O₃ from the Materials Project", "solid Bi₂₄O₃₁Cl₁₀ from the Materials Project"]}, "unpaired_electrons": {"+1": 0, "0": 1, "-1": 0}, "capture_of_a_carrier": {"charge_before": 0, "captures": "hole", "zero_phonon_line_eV": 3.23, "relaxation_energy_eV": 1.34, "mean_phonon_energy_meV": 35, "huang_rhys_factor": 37.9, "classical_barrier_to_nonradiative_capture_eV": 0.67, "emission_peak_if_radiative_eV": 1.9, "emission_width_at_300_K_eV": 0.66}}, "structure": {"cell": {"a": 5.965, "b": 5.624, "c": 8.436}, "sites": [["Bi", "4a", 0.062, 0.0049, 0], ["In", "4a", 0.0023, 0.5023, 0.2208], ["O", "4a", 0.0457, 0.611, 0.4619], ["O", "4a", 0.1671, 0.163, 0.2254], ["O", "4a", 0.2045, 0.197, 0.6427]], "relaxed_in": "r²SCAN", "starting_structure": "a calculated one from the Materials Project"}, "ground_state": {"method": "r²SCAN", "program": "our DFT code", "energy_above_hull_meV_per_atom": 29, "magnetic_order": "none"}, "notes_on_the_results": {"notes": ["Charges from +1 to −1 were calculated, in a supercell of 80 atoms whose images lie 11.2 Å apart. There, at one mean-value k-point, away from Γ, VASP relaxed eleven defect structures with PBEsol, and then, with r²SCAN, the best at each charge that the defect held. A relaxation stops, often at its first step in the second functional, once it is predicted to gain under 4 meV more in the first or 8 meV in the second, and that gain is counted. One that runs out of steps may have up to 50 meV left. The size correction (after Kumagai and Oba) uses a static permittivity of 18 to 79 by axis. Of three sites it is on the one that is lowest at a charge of +1, by 0.25 and 0.26 eV in PBEsol. Its other charges were started only there, and on another site its levels may differ.", "Aligned by the mean electrostatic potential, HSE06's valence-band top lies 0.54 eV below r²SCAN's, and its conduction-band bottom 0.18 eV above r²SCAN's, whose gap is 3.45 eV with the supercell's settings. These values leave out spin–orbit coupling, which narrows the ground state's gap by 0.41 eV. Unless it is said below, a deep level stays put while those edges move, so its depth changes by that edge's shift.", "At the level (+1/0) the electron is localised on a single Bi (one with 1 Cl and 4 O neighbours). Its energy is taken from the orbital that it fills, in the distorted cell with that orbital empty, since r²SCAN would spread it out, and moves with the conduction-band bottom from r²SCAN to HSE06. The level (0/−1) isn't settled, since if the localised electron comes out too deep, it comes out too near the conduction band. The crossing (+1/−1) doesn't depend on that, and lies 3.53 eV above the valence-band top.", "At a charge of +1, it has 2 In at 2.46 to 2.49 Å, 2 Bi at 2.83 Å and 1 O at 2.95 Å, where O had 2 In at 2.15 to 2.21 Å, 2 Bi at 2.19 to 2.85 Å and 1 O at 2.82 Å, and lies 0.3 Å off the site. At a charge of −1, it has 2 In at 2.45 Å, 1 Bi at 2.82 Å and 1 O at 2.97 Å, where O had 2 In at 2.15 to 2.21 Å, 2 Bi at 2.19 to 2.85 Å and 1 O at 2.82 Å (of which 1 Bi is now 3.06 Å away), and lies 0.3 Å off the site. At a charge of 0 the defect has the localised electron. 62% of its orbital is on one Bi, with 12% on one O nearby. The Bi's 4 bonds to O, of 2.26 to 2.51 Å, change by between −0.10 and +0.49 Å, and its bond to Cl, of 2.84 Å, lengthens by 0.06 Å. The Bi moves 0.21 Å relative to those neighbours.", "These energies put the crystal 29 meV per atom above its competing phases of other formulas, which is within the functional's error, so it is taken as level with them, which narrows the chemical potentials' range or fixes them.", "At a charge of 0 the defect can capture a hole from the valence-band top, which frees 3.23 eV. The atoms then move, by 5.3 amu^½ Å in mass-weighted distance, and give 1.34 eV to phonons, so the emission peaks at 1.90 eV. Of that relaxation, 0.31 eV is the correction for the cell's size, mostly for the ions' polarisation beyond it. The motion and its forces are only those within the cell. By the forces that set off that motion, the phonons' mean energy is 35 meV, and so the Huang–Rhys factor is 38. That makes the band 0.51 eV wide at half its height in the cold, and 0.66 eV at 300 K. The two states' parabolas cross 0.67 eV up, which is the classical barrier to capture without light. Any error in HSE06's gap passes into these energies. Stiff modes rule the phonons' mean energy, so the Huang–Rhys factor is a lower bound. The hole is taken from its band's edge, though by this method it first traps itself in this crystal, by 0.46 eV, which would lower the zero-phonon line by as much. In our tests in GaN, this method's emission peaks were 0.15 to 0.9 eV too low.", "By this method an electron also traps itself in the perfect crystal, by 0.51 eV, so no more than the rest of its depth binds it to the defect.", "These numbers aren't settled, and are only for information. Counted from the valence-band top, the runs put the level (0/−1) at 3.83 eV.", "The remaining notes are on the crystal's structure and ground state.", "Without spin–orbit coupling, a wide gap in r²SCAN of an oxide of Bi is typically within about 10% of the measured edge of absorption."]}, "run_times": {"this_property": ["Our DFT code, r²SCAN single point (20 atoms, 36 k-points): 16 s on 4 vCPUs (AMD EPYC).", "Our DFT code, HSE06 single point with band energies (20 atoms, 24 k-points, bands at 7 k-points): 2.0 min on 16 vCPUs (AMD EPYC).", "Our DFT code, r²SCAN single point with band energies (20 atoms, 64 k-points, bands at 4 k-points): 19 s on 4 vCPUs (AMD EPYC).", "Our DFT code, r²SCAN DFPT Γ-point phonons, permittivity and Born charges with their ground state (20 atoms, 36 k-points, further k-points of its own for the field's response): 62 s on 16 vCPUs (AMD EPYC).", "pydefect, finite-size charge corrections, 19 runs: 2 to 3 s each on 4 vCPUs (AMD EPYC), summing to 42 s.", "Its runs, timed or not, include those on the perfect crystal, and any on an element, but not those behind its hull of competing phases."]}}